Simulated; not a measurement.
{"formula": "Ca2ZrMoO6", "space_group": "P-1", "property": "magnetic ordering temperature, exchange couplings and magnons", "method": {"name": "r²SCAN+U (U = 2.7 eV on Mo) fit to collinear orders' energies, with a classical Monte Carlo", "program": "The DFT code and UppASD 6.0.2", "known_error": "On oxides and fluorides with a U it was mostly too low, and came within a quarter of the measured ordering temperature for 7 of 9 in our first test but only 1 of 11 in a second, where it gave 0.1 to 2 times the measured one, and it was far too high for a ferromagnetic iodide."}, "notes": ["The couplings are from the energies of collinear orders, with the relaxed crystal held. 28 runs were made, in cells of up to 40 atoms. The k-meshes have 16 to 36 points.", "The magnons are from linear spin-wave theory without anisotropy.", "The Curie–Weiss temperature is much rougher than an ordering temperature, and can have the wrong sign where couplings compete.", "A coupling's neighbours are the number of such pairs that an atom of its first site has, on average.", "With the same couplings, quantum spins S would have mean-field and Curie–Weiss temperatures (S + 1)/S times as large as these classical ones.", "With a U the couplings and magnons may still be too strong. Classical spins order too low, which can hide that in the temperature.", "The remaining notes are on the crystal's structure and ground state.", "The gap in r²SCAN+U may be too narrow, but a U on Mo or W can also open a gap in a crystal that is really a metal.", "r²SCAN+U can choose the wrong magnetic order, or give one to a crystal that really has none."], "structure": {"cell": {"a": 5.569, "b": 5.593, "c": 5.641, "alpha": 60.28, "beta": 60.63, "gamma": 89.71}, "sites": [["Ca", "2i", 0.2547, 0.7566, 0.5182], ["Zr", "1a", 0, 0, 0], ["Mo", "1e", 0.5, 0.5, 0], ["O", "2i", 0.1898, 0.3202, -0.0002], ["O", "2i", 0.2662, 0.7543, 0.0998], ["O", "2i", 0.3068, 0.191, 0.5028]], "relaxed_in": "r²SCAN+U (U = 2.7 eV on Mo)", "starting_structure": "a calculated one from the Alexandria database"}, "values": {"neel_temperature_K": 50, "mean_field_temperature_K": 68, "curie_weiss_temperature_K": -75, "model_keeps_the_order": true, "magnon_bandwidth_meV": 19, "fastest_magnon_speed_km_per_s": 11, "slowest_magnon_speed_km_per_s": 6.6, "mean_spins_with_what_they_induce_μB": {"Mo": 2.0}, "chief_couplings": [{"pair": "Mo–Mo", "distance_Å": 5.57, "neighbours": 2, "spins": "parallel", "J_meV": 0.23}, {"pair": "Mo–Mo", "distance_Å": 5.59, "neighbours": 2, "spins": "parallel", "J_meV": 0.05}, {"pair": "Mo–Mo", "distance_Å": 5.64, "neighbours": 2, "spins": "opposed", "J_meV": -1.93}, {"pair": "Mo–Mo", "distance_Å": 5.64, "neighbours": 2, "spins": "opposed", "J_meV": -1.89}, {"pair": "Mo–Mo", "distance_Å": 5.66, "neighbours": 2, "spins": "opposed", "J_meV": -1.61}, {"pair": "Mo–Mo", "distance_Å": 5.69, "neighbours": 2, "spins": "opposed", "J_meV": -3.82}, {"pair": "Mo–Mo", "distance_Å": 7.87, "neighbours": 2, "spins": "parallel", "J_meV": -0.11}, {"pair": "Mo–Mo", "distance_Å": 7.91, "neighbours": 2, "spins": "parallel", "J_meV": -0.24}, {"pair": "Mo–Mo", "distance_Å": 8.11, "neighbours": 2, "spins": "parallel", "J_meV": -0.33}]}, "ground_state": {"method": "r²SCAN+U", "program": "dft", "energy_above_hull_meV_per_atom": 31, "magnetic_order": "antiferromagnetic"}, "notes_on_the_results": {"notes": ["They are fitted to E = −Σ J e·e over pairs of unit vectors, so a positive J favours parallel spins. There are 9 couplings, out to 8.1 Å, which take in those of longer bonds. The fit misses the energies by 0.05 meV per spin, where those energies span 19 meV per spin.", "All of one atom's couplings add up to: Mo +17.7 meV. In such a sum each counts as positive where it favours this order. In the model, parallel spins lie 18 meV per spin above this order, with the structure held.", "In the model this order is stable against every small turn, so no spiral, canting or other order lies lower."]}, "run_times": {"this_property": ["r²SCAN+U single point, 28 runs (spin-polarised): from 10 s (20 atoms, 36 k-points) to 34 s (40 atoms, 16 k-points) on 16 vCPUs, summing to 8.5 min.", "UppASD, classical Heisenberg Monte Carlo temperature scan with the model's ground state and spin waves (2 spins and 18 couplings per cell, supercells of some thousands of spins): 19 s on 16 vCPUs (AMD EPYC).", "Together these used 2.3 vCPU-hours."]}}